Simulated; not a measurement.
{"formula": "BaYF5", "space_group": "P4/mmm", "property": "band gap under pressure", "method": {"name": "r²SCAN, from cells of slightly less and more volume with the shape and atoms relaxed, at 0 K", "program": "dft", "known_error": "In our tests of r²SCAN on nine mostly stiff crystals without moments, the gap's dE/d ln V was on average 1.0 eV from the measured one and its dE/dP 7 meV per GPa, though a soft crystal's error per GPa can be many times that."}, "notes": ["The remaining notes are on the crystal's structure and ground state.", "The gap of a halide in r²SCAN is typically 25 to 35% too narrow, by our tests."], "values": {"gap_slope_with_pressure_meV_per_GPa": 48.0, "gap_slope_with_log_volume_eV": -4.5, "least_direct_gap_slope_with_log_volume_eV": -4.5, "hydrostatic_bulk_modulus_GPa": 93.6}, "structure": {"cell": {"a": 3.859, "c": 6.629}, "sites": [["Ba", "1a", 0, 0, 0], ["Y", "1d", 0.5, 0.5, 0.5], ["F", "1c", 0.5, 0.5, 0], ["F", "4i", 0, 0.5, 0.3132]], "relaxed_in": "r²SCAN", "starting_structure": "a calculated one from the Alexandria database"}, "ground_state": {"method": "r²SCAN", "program": "dft", "energy_above_hull_meV_per_atom": 31, "band_gap_eV": 7.38, "magnetic_order": "none"}, "notes_on_the_results": {"notes": ["With 2% less and more volume (steps of 0.02 in ln V), and the shape and atoms relaxed, the pressure changes by +1.96 and −1.78 GPa, which is a bulk modulus of 93.6 GPa. Each 1% of volume changes a by 0.26% and c by 0.49%.", "The r²SCAN gap changes by +91 meV when squeezed and by −89 meV when stretched, so dE/d ln V is −4.50 eV and dE/dP is 48.0 meV per GPa.", "The gap stays direct, so the least direct gap has nearly the same slope.", "The remaining notes are on the crystal's structure and ground state.", "Another structure of this formula, one from the Materials Project in space group C2/c, lies 23 meV per atom below the crystal."]}, "run_times": {"this_property": ["r²SCAN relaxation in a fixed cell, 5 runs (7 atoms, 384 k-points): from 10 s (1 step) to 18 s (3 steps) on 4 vCPUs (Intel Xeon), summing to 70 s.", "r²SCAN single point with band energies, 3 runs (7 atoms, 100 k-points, bands at 43 k-points): 8 to 9 s each on 4 vCPUs (Intel Xeon), summing to 25 s.", "Together these used 6.3 vCPU-minutes."]}}